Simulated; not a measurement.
{"material": "amorphous Si₀.₆Er₀.₄O₁.₈ on monolayer MoS₂", "family": "amorphous insulators on monolayer channels", "design": {"channel": "MoS2", "host": "Si", "guest": "Er", "share": 0.4, "nitrogen": 0}, "what": "one cell of amorphous Si₀.₆Er₀.₄O₁.₈", "formula": "Er16O72Si24", "method": "Quenched from the melt with the learned potential PET-MAD, which also gave the vibrations, and relaxed with its cell in r²SCAN (our DFT code). The gap with vibrations is from one snapshot, so its difference from the gap at rest is noisy. A gap is at Γ. It passes over one filled level for every 20 anions, and up to as many empty ones that are spread over fewer than ten atoms. The optical permittivity is from r²SCAN in VASP.", "check_against_measurements": {"summary": "This method failed its check, against 20 barriers for holes by photoemission on MoS₂ and WS₂ of one or more layers. A change of insulator was 1.31 eV off (root mean square), where 0.5 was allowed and predicting no change gives 1.28. The values were 1.0 eV off, and the worst, one each of TiO₂ and ZnO, 2.5 eV. Three changes of channel on silica were 0.95 eV off, against 0.57. Six conduction edges by internal photoemission were from 0.4 eV too low to 1.4 eV too high. These figures are from before hydrogen was tethered to the anions in the melt. The channel's gap, which the barrier for electrons subtracts, is unchecked, as are the density, the permittivity and the bonds.", "properties": {}}, "known_limit": "Where our DFT code holds a lanthanide's 4f shell in the core, it uses pslibrary's PAW files with an added f projector. That projector was set by agreement with VASP, so a repeat in VASP isn't wholly independent.", "caveats": ["The learned potential treated Er as Y. DFT has Er with its 4f shell in the core, so the edges leave out any 4f levels.", "By our own rule, a cell is partly crystallised if its cations' strongest Bragg peak is over half a perfect crystal's. Glassy ones have 0.15 to 0.4 of it, and some lie between.", "The hybrid's gaps of these glasses can miss those of real films by about 2 eV either way. Silica's is 9.9 eV against a measured 8.9 (Afanas'ev and Stesmans, 2000)."], "quench_ps": 13.8, "partly_crystallised": false, "density_g_cm3": 5.041, "optical_permittivity_zz": 2.813, "gap_ev": {"r2scan": 4.708, "hse06": 5.803, "dielectric_dependent_pbe0": 7.586, "dielectric_dependent_pbe0_with_vibrations": 7.361}, "cations": {"Er": {"anions_around": 6.5, "median_bond_angstrom": 2.293}, "Si": {"anions_around": 4.0, "median_bond_angstrom": 1.625}}, "largest_force_left_ev_angstrom": 0.049, "structure_from_learned_potential": {"lattice_angstrom": [[11.537, 0.0, 0.0], [0.0, 11.537, 0.0], [0.0, 0.0, 11.537]], "sites_fractional": [["O", 0.4411, 0.3676, 0.653], ["Er", 0.4215, 0.7489, 0.0307], ["Er", 0.6804, 0.2467, 0.0091], ["Er", 0.8287, 0.7563, 0.1753], ["Si", 0.8345, 0.0154, 0.1088], ["O", 0.2504, 0.9408, 0.2498], ["O", 0.9533, 0.6155, 0.2472], ["O", 0.4793, 0.9162, 0.0955], ["Si", 0.8716, 0.4435, 0.8487], ["O", 0.136, 0.5622, 0.6636], ["O", 0.7975, 0.4416, 0.3698], ["Si", 0.9167, 0.2831, 0.562], ["Er", 0.5491, 0.2029, 0.5972], ["O", 0.4705, 0.4936, 0.3786], ["O", 0.2617, 0.3789, 0.1402], ["O", 0.9617, 0.0234, 0.0491], ["O", 0.5604, 0.9243, 0.3901], ["O", 0.8982, 0.8441, 0.4389], ["O", 0.316, 0.8446, 0.428], ["Er", 0.1874, 0.7299, 0.7038], ["Si", 0.9498, 0.7472, 0.5326], ["Si", 0.7491, 0.5852, 0.6497], ["Er", 0.021, 0.1999, 0.0359], ["Er", 0.4653, 0.531, 0.5596], ["O", 0.8481, 0.67, 0.5947], ["O", 0.4314, 0.9911, 0.8122], ["Si", 0.2656, 0.8103, 0.2945], ["O", 0.3854, 0.0928, 0.5971], ["O", 0.7771, 0.2742, 0.5831], ["Er", 0.3374, 0.5245, 0.2445], ["O", 0.9723, 0.7905, 0.0545], ["Si", 0.6271, 0.048, 0.3635], ["O", 0.4466, 0.5646, 0.077], ["O", 0.6214, 0.0534, 0.2243], ["O", 0.8493, 0.529, 0.9601], ["O", 0.8358, 0.3104, 0.8818], ["Si", 0.6972, 0.7516, 0.839], ["O", 0.1853, 0.1618, 0.3989], ["Si", 0.0747, 0.4442, 0.693], ["O", 0.1841, 0.1073, 0.0633], ["Si", 0.5004, 0.4596, 0.0013], ["O", 0.8016, 0.4859, 0.7338], ["Si", 0.0676, 0.638, 0.325], ["Si", 0.9645, 0.791, 0.9143], ["O", 0.7216, 0.099, 0.8996], ["O", 0.8342, 0.7488, 0.8748], ["O", 0.649, 0.0594, 0.6508], ["O", 0.877, 0.946, 0.2384], ["Si", 0.5025, 0.0433, 0.1493], ["Si", 0.0511, 0.17, 0.3632], ["O", 0.235, 0.9356, 0.6875], ["O", 0.4004, 0.1108, 0.2178], ["O", 0.0693, 0.694, 0.8774], ["O", 0.1327, 0.7618, 0.2905], ["O", 0.1846, 0.557, 0.0265], ["Si", 0.7509, 0.5011, 0.0573], ["O", 0.4411, 0.8785, 0.6168], ["O", 0.6668, 0.6566, 0.7415], ["O", 0.7194, 0.6037, 0.1467], ["O", 0.1217, 0.1476, 0.8272], ["O", 0.1607, 0.5347, 0.313], ["O", 0.5163, 0.7245, 0.471], ["O", 0.7607, 0.0371, 0.4085], ["O", 0.0241, 0.2085, 0.2322], ["O", 0.6944, 0.8485, 0.5528], ["O", 0.0269, 0.6573, 0.4582], ["O", 0.5716, 0.2613, 0.7956], ["Er", 0.9319, 0.3969, 0.2626], ["Si", 0.7229, 0.9405, 0.6545], ["Si", 0.1588, 0.4222, 0.0531], ["O", 0.6794, 0.8768, 0.7735], ["O", 0.3538, 0.7197, 0.2341], ["O", 0.1787, 0.3269, 0.9469], ["O", 0.8535, 0.9826, 0.6726], ["O", 0.5442, 0.1443, 0.4189], ["O", 0.9678, 0.1812, 0.6464], ["Er", 0.5888, 0.9732, 0.9202], ["Si", 0.4515, 0.3323, 0.7905], ["Si", 0.1877, 0.6782, 0.9553], ["Si", 0.3991, 0.7842, 0.5263], ["O", 0.9952, 0.0455, 0.4067], ["O", 0.9798, 0.405, 0.5972], ["O", 0.9686, 0.2682, 0.4286], ["O", 0.8034, 0.1505, 0.12], ["O", 0.7488, 0.9142, 0.0653], ["O", 0.3363, 0.6748, 0.5844], ["O", 0.0297, 0.3941, 0.0913], ["O", 0.7799, 0.3845, 0.1274], ["O", 0.2221, 0.7833, 0.0425], ["O", 0.0168, 0.9057, 0.8571], ["Er", 0.0481, 0.0059, 0.7023], ["Er", 0.1206, 0.9342, 0.1006], ["Er", 0.3358, 0.0611, 0.3929], ["Si", 0.8824, 0.9694, 0.3783], ["O", 0.4943, 0.3389, 0.0693], ["O", 0.5965, 0.761, 0.9361], ["O", 0.6386, 0.4733, 0.9738], ["O", 0.2962, 0.6865, 0.8665], ["O", 0.6562, 0.5426, 0.552], ["O", 0.702, 0.7405, 0.3431], ["Er", 0.3384, 0.215, 0.0602], ["Er", 0.7956, 0.1675, 0.7451], ["O", 0.5205, 0.1207, 0.0323], ["O", 0.4412, 0.4477, 0.8722], ["Er", 0.6644, 0.5451, 0.3435], ["Si", 0.6273, 0.8091, 0.4375], ["Si", 0.3696, 0.9826, 0.6886], ["Si", 0.1992, 0.2607, 0.8192], ["O", 0.3426, 0.2458, 0.8328], ["O", 0.1758, 0.3451, 0.7115], ["O", 0.0083, 0.4487, 0.819], ["O", 0.0329, 0.8146, 0.6221]]}, "structure_after_r2scan": {"lattice_angstrom": [[11.056, -0.083, -0.229], [-0.083, 11.672, 0.032], [-0.229, 0.032, 11.498]], "sites_fractional": [["O", 0.4406, 0.364, 0.6442], ["Er", 0.4283, 0.7446, 0.0389], ["Er", 0.6789, 0.2479, 0.9986], ["Er", 0.8299, 0.7565, 0.1797], ["Si", 0.83, 0.0145, 0.1149], ["O", 0.2463, 0.9368, 0.2386], ["O", 0.9419, 0.61, 0.2583], ["O", 0.479, 0.9162, 0.0938], ["Si", 0.8741, 0.4456, 0.8545], ["O", 0.1418, 0.5603, 0.6655], ["O", 0.7859, 0.4287, 0.3643], ["Si", 0.9108, 0.2812, 0.5595], ["Er", 0.5562, 0.2104, 0.5891], ["O", 0.467, 0.497, 0.3749], ["O", 0.2662, 0.3769, 0.1435], ["O", 0.9636, 0.0202, 0.063], ["O", 0.5614, 0.9248, 0.3882], ["O", 0.9076, 0.8477, 0.4457], ["O", 0.3163, 0.8478, 0.4242], ["Er", 0.1947, 0.7261, 0.7074], ["Si", 0.9513, 0.7466, 0.5395], ["Si", 0.743, 0.5845, 0.6511], ["Er", 0.0085, 0.1996, 0.0444], ["Er", 0.4555, 0.5285, 0.5542], ["O", 0.8439, 0.6662, 0.592], ["O", 0.4335, 0.9966, 0.811], ["Si", 0.2653, 0.8096, 0.2886], ["O", 0.3881, 0.0899, 0.5893], ["O", 0.7644, 0.2707, 0.5809], ["Er", 0.3316, 0.5285, 0.2412], ["O", 0.9709, 0.7852, 0.0574], ["Si", 0.6311, 0.0488, 0.3667], ["O", 0.4422, 0.5597, 0.0748], ["O", 0.6302, 0.0522, 0.227], ["O", 0.8569, 0.5316, 0.9646], ["O", 0.8406, 0.3115, 0.885], ["Si", 0.6873, 0.7526, 0.833], ["O", 0.1985, 0.174, 0.3948], ["Si", 0.0743, 0.4447, 0.6933], ["O", 0.1833, 0.1164, 0.0589], ["Si", 0.4957, 0.4633, 0.9906], ["O", 0.7949, 0.4881, 0.7401], ["Si", 0.066, 0.6338, 0.3341], ["Si", 0.9665, 0.788, 0.917], ["O", 0.7251, 0.0983, 0.8975], ["O", 0.8323, 0.752, 0.865], ["O", 0.6482, 0.0637, 0.6488], ["O", 0.8662, 0.9447, 0.2455], ["Si", 0.5054, 0.0419, 0.1474], ["Si", 0.0563, 0.176, 0.3642], ["O", 0.2339, 0.9334, 0.6839], ["O", 0.4021, 0.1089, 0.2147], ["O", 0.0665, 0.69, 0.8762], ["O", 0.1311, 0.7527, 0.2905], ["O", 0.1841, 0.5542, 0.033], ["Si", 0.7502, 0.5061, 0.0559], ["O", 0.4455, 0.8775, 0.6195], ["O", 0.655, 0.659, 0.7334], ["O", 0.718, 0.6052, 0.1474], ["O", 0.1131, 0.1466, 0.8291], ["O", 0.157, 0.5284, 0.3208], ["O", 0.5182, 0.7252, 0.4722], ["O", 0.7694, 0.0413, 0.4194], ["O", 0.0196, 0.2154, 0.2338], ["O", 0.7016, 0.8534, 0.5545], ["O", 0.0338, 0.661, 0.4677], ["O", 0.5795, 0.2675, 0.7958], ["Er", 0.9274, 0.3964, 0.2619], ["Si", 0.7194, 0.9445, 0.6593], ["Si", 0.1584, 0.4184, 0.052], ["O", 0.6663, 0.8784, 0.7721], ["O", 0.3595, 0.7198, 0.2354], ["O", 0.1816, 0.3277, 0.9458], ["O", 0.8553, 0.9842, 0.6921], ["O", 0.5435, 0.143, 0.4161], ["O", 0.965, 0.1793, 0.6426], ["Er", 0.5908, 0.9719, 0.9234], ["Si", 0.451, 0.3315, 0.784], ["Si", 0.1899, 0.6722, 0.9574], ["Si", 0.3999, 0.7855, 0.5262], ["O", 0.0083, 0.0482, 0.4063], ["O", 0.9695, 0.4053, 0.5986], ["O", 0.9683, 0.2687, 0.4292], ["O", 0.804, 0.1506, 0.1143], ["O", 0.7426, 0.9135, 0.0641], ["O", 0.3342, 0.6762, 0.582], ["O", 0.0255, 0.3898, 0.0897], ["O", 0.7755, 0.3862, 0.1211], ["O", 0.2276, 0.7778, 0.0427], ["O", 0.0354, 0.9042, 0.8756], ["Er", 0.0514, 0.0028, 0.7135], ["Er", 0.1333, 0.9409, 0.0696], ["Er", 0.3385, 0.0586, 0.3881], ["Si", 0.8893, 0.9706, 0.3836], ["O", 0.4998, 0.3392, 0.051], ["O", 0.5912, 0.7597, 0.9338], ["O", 0.6361, 0.4898, 0.9625], ["O", 0.3018, 0.6805, 0.8711], ["O", 0.6501, 0.5368, 0.549], ["O", 0.7054, 0.7414, 0.3446], ["Er", 0.3429, 0.219, 0.0636], ["Er", 0.7981, 0.1692, 0.7477], ["O", 0.523, 0.1198, 0.0312], ["O", 0.432, 0.4484, 0.8598], ["Er", 0.6632, 0.5479, 0.3471], ["Si", 0.6309, 0.8105, 0.437], ["Si", 0.3735, 0.984, 0.6837], ["Si", 0.1956, 0.2587, 0.8203], ["O", 0.3441, 0.2411, 0.8302], ["O", 0.1724, 0.3416, 0.7105], ["O", 0.0137, 0.4527, 0.8209], ["O", 0.0299, 0.8097, 0.6409]]}, "run_times": ["r²SCAN and HSE06 on the channel in our DFT code, 2 runs (3 to 12 atoms): 8 to 30 s each on 16 vCPUs (AMD EPYC, Intel Xeon).", "melt, quench and vibrations of the glass with PET-MAD, 6 runs (112 atoms): 2,034 to 2,403 s each on 4 vCPUs (AMD EPYC).", "r²SCAN relaxation of the glass in our DFT code, 6 runs (112 atoms): 150 to 847 s each on 16 vCPUs (AMD EPYC, Intel Xeon).", "levels of the glass in our DFT code, once with HSE06 and twice with dielectric-dependent PBE0, 6 runs (112 atoms): 226 to 433 s each on 16 vCPUs (AMD EPYC).", "melt and quench of the film with PET-MAD, 16 runs (138 atoms): 1,962 to 2,757 s each on 4 vCPUs (AMD EPYC).", "relaxation of the sheet on the film with PET-MAD and D3, 16 runs (174 atoms): 314 to 803 s each on 4 vCPUs (AMD EPYC, Intel Xeon).", "r²SCAN+rVV10 relaxation of the stack in our DFT code, 16 runs (174 atoms): 73 to 427 s each on 16 vCPUs (AMD EPYC, Intel Xeon)."]}